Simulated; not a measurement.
{"formula": "Pd2Te3Se", "space_group": "C2/m", "property": "orbital make-up of the electronic states", "method": {"name": "r²SCAN+rVV10, with Löwdin's projections of the states", "program": "our DFT code", "known_error": "In our tests on 61 crystals, our DFT code and VASP agreed within 0.05 eV on a centre and 1 point on a share nine times in ten, but another choice of orbitals often changes a share by 10 to 60% of itself, and typically moves a centre by 0.1 eV, or by 0.3 for an early metal's d and 0.7 for a metal's p."}, "notes": ["Our DFT code projects the states on free atoms' orbitals, made orthogonal by Löwdin's method, and our own script averages over energy, so counts and shares are approximate.", "A shell's centre is the mean energy of the middle 80% of its filled states, over all its element's atoms, and its marks are the means around their 10% and 90% points. Its count includes its share of the bonds, so a formally empty shell has one too.", "Energies are from the Fermi level, and states are counted down to −12 eV, or −17 for Te 5s, Te 5p and Se 4p. A shell may have gaps between its marks, so its centre is a mean and needn't be a level. Weight in a distant band can pull a mark far out, and the centre too.", "Densities of states are of both spins, and are converged to about 5%, except beside narrow peaks and in dips. Those at the Fermi level are averaged over about 0.1 eV, so beside a steep edge they take in its tail.", "The rest of the states lies in shells that aren't named, such as most elements' outer s, or in no orbital, as between the atoms. Most metals' empty p shells aren't projected on, so their neighbours' counts and shares take in part of that weight.", "These states are calculated without spin–orbit coupling, which would split Se 4p and Te 5p."], "structure": {"cell": {"a": 12.805, "b": 7.876, "c": 6.971, "beta": 119.94}, "sites": [["Pd", "2a", 0, 0, 0], ["Pd", "2b", 0, 0.5, 0], ["Pd", "4f", 0.25, 0.25, 0.5], ["Te", "4i", 0.2398, 0, 0.2254], ["Te", "8j", 0.0095, 0.2483, 0.2702], ["Se", "4i", 0.273, 0, 0.7509]], "relaxed_in": "r²SCAN+rVV10", "starting_structure": "a calculated one from the Alexandria database"}, "values": {"filled_shells": {"Pd 4d": {"electrons_per_atom": 9.0, "centre_eV": -4.0, "lower_mark_eV": -5.5, "upper_mark_eV": -2.3}, "Te 5s": {"electrons_per_atom": 1.9, "centre_eV": -11.57, "lower_mark_eV": -12.5, "upper_mark_eV": -7.0}, "Te 5p": {"electrons_per_atom": 4.1, "centre_eV": -3.16, "lower_mark_eV": -5.6, "upper_mark_eV": -0.7}, "Se 4p": {"electrons_per_atom": 4.3, "centre_eV": -3.45, "lower_mark_eV": -5.7, "upper_mark_eV": -1.1}}, "states_at_the_fermi_level_per_eV_per_atom": 0.37, "mean_states_per_eV_per_atom_in_ranges_from_the_fermi_level": {"−1.5 to 0 eV": 0.49, "−0.3 to 0 eV": 0.39, "0 to 0.3 eV": 0.46, "0 to 1.5 eV": 0.68}, "shares_at_the_fermi_level_percent": {"Te 5p": 58, "Pd 4d": 21, "Se 4p": 14, "Te 5s": 2, "the rest": 4}, "states_at_the_fermi_level_per_eV_per_atom_of_its_element": {"Pd 4d": 0.23, "Te 5s": 0.018, "Te 5p": 0.43, "Se 4p": 0.32}}, "ground_state": {"method": "r²SCAN+rVV10", "program": "our DFT code", "energy_above_hull_meV_per_atom": 73, "magnetic_order": "none"}, "notes_on_the_results": {"notes": ["Within 1.5 eV of the Fermi level the density of states, per eV and atom and averaged over about 0.1 eV, is highest (0.97) at +1.20 eV. Within 1.5 eV of the Fermi level it is lowest (0.36) at −0.05 eV."]}, "run_times": {"this_property": ["Our DFT code, r²SCAN+rVV10 single point with density of states (12 atoms, 6×6×6 k-mesh, 1,100-point k-mesh for the density of states): 46 s on 16 vCPUs (AMD EPYC)."]}}